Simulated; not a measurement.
{"property": "hyperfine couplings of a paramagnetic defect, as ESR and ENDOR would see them", "host": "wurtzite GaN", "formula": "GaN", "defect": "Cd on a site of Ga next to Ge on a site of Ga", "symbol": "Cd_Ga–Ge_Ga", "charge": 1, "spin_S": "1/2", "method": "Every coupling is calculated by DFT, and not measured, in the plane-wave PAW program VASP 6.6.1 (a patched build), with the tensors as in Szász, Hornos, Marsman and Gali (Phys. Rev. B 88, 075202). Each is under its method's name: the screened hybrid HSE06; DD-PBE0, an unscreened hybrid with a share of 1/ε∞ = 0.184 of exact exchange (with ε∞ from r²SCAN in our DFT code); the meta-GGA r²SCAN; or the GGA PBEsol. With less exact exchange a trapped carrier tends to spread further. The cell has 156 sites, on r²SCAN's lattice from our DFT code, with the Γ point alone, a cutoff of 405 eV and the PAW files Cd_GW, Ga_d_GW, Ge_d_GW and N. The starting structure and the spin came from an earlier search over sites, shapes and spins, in r²SCAN and HSE06 in our DFT code. HSE06 relaxed it at that spin, aiming at forces under 0.05 eV/Å. Each method was then made self-consistent at that one structure and spin, from HSE06's orbitals. To show the one k-point's error, which is probably smaller in the hybrids, PBEsol was also run on a 2×2×2 Monkhorst–Pack mesh. The contact term includes VASP's perturbative term for the core's polarisation at N, which VASP finds with a GGA's potential in every method. It leaves out the frozen core's polarisation at Cd, Ga and Ge. The calculation is scalar-relativistic, with no spin–orbit coupling, and so has no g shift and no orbital term. It has no vibrations either. Nuclear spins, moments and abundances are from EasySpin's table, after Stone (IAEA INDC(NDS)-0658 and 0650).", "lab_check": "For nuclei other than transition-metal guests' own, the method passed its check against 73 measured couplings of 45 centres: HSE06's median error in a coupling's size was 7%, with 65 within 30%. DD-PBE0's was 7%, r²SCAN's 10% and PBEsol's 19%. HSE06's median error in 16 measured quadrupole couplings' sizes was 8%, and 58 of 71 centres had the point group of their source's model. Signs weren't checked, and many of the measured values were read from abstracts or from others' tables. Another 8 measured centres have no finished calculation.", "known_error": "In tests in HSE06 on a few centres, the largest coupling of the atom with the most spin changed by up to 7% in a cell twice as large (5 centres, in SiC, AlN, Si₃N₄ and HfO₂), by up to 3% with a higher cutoff and finer grids (9 centres), and by under 1% when relaxed further (10). In the first two of those tests, weaker couplings changed by up to 11% and 6%. All of those were at the Γ point. For five more centres in smaller cells of InGaZnO₄, In₂O₃ and ZnO, three of them at a mean-value point, the higher cutoff and finer grids changed none by over 4%. In narrower gaps the spin reaches further, and the errors are larger: for Se⁺ in Si, in PBEsol, 512 sites on a mesh changed the nearest Si's coupling by about 20%, and a weaker one by over a factor of two. Each PAW file was tested on a few small radicals or free ions, against all-electron X2C in PySCF in the same functional, with the coupling's operator by our own code. Each isotope below has VASP's error in a for the worst test with s-like spin, and for the worst with pure p or d spin, whose a comes from polarisation alone, where there was such a test. Those errors are percentages of the all-electron HSE06 value, and a positive one lies on the side away from zero. With p or d spin, much of r²SCAN's and PBEsol's difference from HSE06 in a is this error in the core's treatment, so b and the atoms' spins compare the functionals more fairly. The field gradients weren't tested in that way. Quadrupole couplings of B, Zn, Ga, Ge and In may be somewhat off. Searching 61 defects again, with three times the random moves, found a lower state at 7 of their 183 stable charges (4%).", "definitions": "Couplings are for H = S·A·I, with the state's whole spin S, and include the sign of the isotope's magnetic moment. The isotropic part a is the contact term. The axial part b is half of the dipolar principal value of largest size, so an axial tensor has a + 2b along its axis and a − b across it. At g = 2, 28.0 MHz splits a line by 1 mT. Vzz is the electric field gradient's principal value of largest size, and η is |Vxx − Vyy|/|Vzz|. In the methods other than HSE06, b and Vzz are from the principal values whose axes lie nearest to HSE06's. An atom's spin is the net spin, in electrons, of all the space that is nearer to it than to any other atom, so a vacancy's is shared among its neighbours. The parts by angular momentum are those within its PAW sphere, which misses much of a diffuse orbital and can take in some of a neighbour's. Places are in Å from the defect's middle. They and the axes are in the Cartesian frame of the primitive cell below. A small v is a vacancy.", "notes": ["In PBEsol on the mesh a level is partly filled, or a filled one lies above an empty one, so there the state isn't a gapped ground state at this spin."], "structure_in_HSE06": {"in_words": "One Cd lies on a 4-fold site of Ga, with 4 N at 2.13 to 2.27 Å. One Ge lies on a 4-fold site of Ga, with 4 N at 1.83 to 1.89 Å. Those two atoms are 3.25 Å apart.", "atoms_as_element_x_y_z_spin": ["Cd 0.82 1.40 -0.03 0.04", "Ge -0.82 -1.40 0.03 0.00", "N -0.96 0.30 -0.63 0.02", "N -2.35 -2.31 -0.58 0.00", "N 0.74 -2.26 -0.58 0.00", "N -0.79 -1.38 1.92 0.00", "N 0.81 3.44 -0.64 0.07", "N 2.58 0.36 -0.64 0.07", "N 0.81 1.39 2.25 0.57"]}, "spin_on_all_atoms_by_element": {"HSE06": {"Cd": 0.04, "Ga": -0.03, "Ge": 0.0, "N": 0.99}, "DD-PBE0": {"Cd": 0.04, "Ga": -0.03, "Ge": 0.0, "N": 0.99}, "r²SCAN": {"Cd": 0.04, "Ga": -0.03, "Ge": 0.0, "N": 1.0}, "PBEsol": {"Cd": 0.04, "Ga": 0.0, "Ge": 0.0, "N": 0.96}, "PBEsol on the mesh": {"Cd": 0.04, "Ga": 0.01, "Ge": 0.0, "N": 0.95}}, "isotopes": {"¹¹¹Cd": {"I": "1/2", "γ/2π_MHz/T": -9.069, "natural_abundance_percent": 12.8, "tests_on_radicals": {"with s-like spin": {"all_electron_a_in_HSE06_MHz": -3658, "VASP's_error_percent": {"HSE06": -2, "r²SCAN": -4, "PBEsol": 2}}, "VASP's_error_in_b_in_HSE06_percent": 3}}, "⁷³Ge": {"I": "9/2", "γ/2π_MHz/T": -1.49, "Q_barn": -0.19, "natural_abundance_percent": 7.73, "tests_on_radicals": {"with s-like spin": {"all_electron_a_in_HSE06_MHz": -209, "VASP's_error_percent": {"HSE06": -3, "r²SCAN": -4, "PBEsol": 0}}, "with pure p spin": {"all_electron_a_in_HSE06_MHz": -60.2, "VASP's_error_percent": {"HSE06": -12, "r²SCAN": -18, "PBEsol": 1}}, "VASP's_error_in_b_in_HSE06_percent": -1}}, "⁶⁹Ga": {"I": "3/2", "γ/2π_MHz/T": 10.248, "Q_barn": 0.171, "natural_abundance_percent": 60.108, "tests_on_radicals": {"with s-like spin": {"all_electron_a_in_HSE06_MHz": 1783, "VASP's_error_percent": {"HSE06": -1, "r²SCAN": -3, "PBEsol": 0}}, "with pure p spin": {"all_electron_a_in_HSE06_MHz": -310, "VASP's_error_percent": {"HSE06": 22, "r²SCAN": 31, "PBEsol": 5}}, "VASP's_error_in_b_in_HSE06_percent": -2}}, "¹⁴N": {"I": "1", "γ/2π_MHz/T": 3.078, "Q_barn": 0.02044, "natural_abundance_percent": 99.632, "tests_on_radicals": {"with s-like spin": {"all_electron_a_in_HSE06_MHz": 127, "VASP's_error_percent": {"HSE06": 2, "r²SCAN": 13, "PBEsol": 5}}, "with pure p spin": {"all_electron_a_in_HSE06_MHz": 26.2, "VASP's_error_percent": {"HSE06": 6, "r²SCAN": 67, "PBEsol": 22}}, "VASP's_error_in_b_in_HSE06_percent": 3}}}, "about_the_shells": "No symmetry was imposed on the runs. The approximate point group has those of the crystal's operations that keep the nearby atoms within 0.07 Å (0.2 Å in a flexible network, if its bonds match), and the main spins and their couplings within 15%, in HSE06 or on a mesh if one was run. Spins and tensors are averaged over it, since the supercell and its k-point often have less symmetry than the defect. Where they split like nuclei by more than that, the group found is too low. A shell is the nuclei of one element that lie about as far from the defect's middle and whose principal values match within about 5% of the largest, by symmetry or by chance. Its values are their mean, and its place, neighbours and axis are those of one of them. Only the defect's own atoms, those with the most spin and the most strongly coupled are given, and none that lies nearly as close to the defect's image in the next cell. The values are for one frozen structure, whose spin can be gathered on fewer atoms than ESR finds. A real centre that hops or tunnels between like distortions shows their average, and one on another of the host's sites may differ.", "approximate_point_group": "C1", "shells": [{"nucleus": "¹¹¹Cd", "count": 1, "role": "the defect's own", "place_Å": "0.82 1.40 -0.03", "from_the_nearest_atom_with_the_most_spin_Å": 2.27, "neighbours": "4 N at 2.13 to 2.27 Å", "spin_on_each_atom": {"HSE06": 0.041, "DD-PBE0": 0.041, "r²SCAN": 0.035, "PBEsol": 0.035, "PBEsol on the mesh": 0.041}, "spin_in_its_sphere_in_HSE06": {"s": -0.017, "p": 0.024, "d": 0.041, "f": 0.003}, "isotropic_a_MHz": {"HSE06": 449, "DD-PBE0": 388, "r²SCAN": 277, "PBEsol": 132, "PBEsol on the mesh": 153}, "axial_b_MHz": {"HSE06": -48.3, "DD-PBE0": -44.5, "r²SCAN": -33.7, "PBEsol": -27.7, "PBEsol on the mesh": -27.6}, "principal_values_in_HSE06_MHz": [502, 492, 352], "axis_of_b_in_HSE06": "-0.08 -0.06 0.99"}, {"nucleus": "⁷³Ge", "count": 1, "role": "the defect's own", "place_Å": "-0.82 -1.40 0.03", "from_the_nearest_atom_with_the_most_spin_Å": 3.92, "neighbours": "4 N at 1.83 to 1.89 Å", "spin_on_each_atom": {"HSE06": -0.001, "DD-PBE0": -0.001, "r²SCAN": -0.001, "PBEsol": 0.0, "PBEsol on the mesh": 0.0}, "spin_in_its_sphere_in_HSE06": {"p": -0.001}, "isotropic_a_MHz": {"HSE06": 0.84, "DD-PBE0": 0.84, "r²SCAN": 0.94, "PBEsol": 0.73, "PBEsol on the mesh": 0.73}, "axial_b_MHz": {"HSE06": -0.03, "DD-PBE0": -0.03, "r²SCAN": -0.02, "PBEsol": 0.0, "PBEsol on the mesh": -0.02}, "principal_values_in_HSE06_MHz": [0.89, 0.85, 0.77], "quadrupole_coupling_eQVzz/h_MHz": {"HSE06": 14.4, "DD-PBE0": 14.3, "r²SCAN": 14.4, "PBEsol": 14.2, "PBEsol on the mesh": 13.9}, "η_in_HSE06": 0.79}, {"nucleus": "⁶⁹Ga", "count": 1, "place_Å": "-0.84 0.45 2.65", "from_the_nearest_atom_with_the_most_spin_Å": 1.94, "neighbours": "4 N at 1.92 to 1.97 Å", "spin_on_each_atom": {"HSE06": -0.005, "DD-PBE0": -0.004, "r²SCAN": -0.004, "PBEsol": 0.0, "PBEsol on the mesh": 0.0}, "spin_in_its_sphere_in_HSE06": {"s": -0.005, "p": -0.008, "d": 0.008}, "isotropic_a_MHz": {"HSE06": -93.7, "DD-PBE0": -84.6, "r²SCAN": -75.3, "PBEsol": -45.3, "PBEsol on the mesh": -46.3}, "axial_b_MHz": {"HSE06": 1.38, "DD-PBE0": 1.59, "r²SCAN": 1.51, "PBEsol": 1.6, "PBEsol on the mesh": 1.47}, "principal_values_in_HSE06_MHz": [-95.7, -94.5, -91.0], "axis_of_b_in_HSE06": "-0.57 -0.41 0.71", "quadrupole_coupling_eQVzz/h_MHz": {"HSE06": -14.1, "DD-PBE0": -13.7, "r²SCAN": -13.0, "PBEsol": -12.6, "PBEsol on the mesh": -12.5}, "η_in_HSE06": 0.54}, {"nucleus": "⁶⁹Ga", "count": 1, "place_Å": "2.46 0.44 2.66", "from_the_nearest_atom_with_the_most_spin_Å": 1.95, "neighbours": "4 N at 1.93 to 1.95 Å", "spin_on_each_atom": {"HSE06": -0.007, "DD-PBE0": -0.005, "r²SCAN": -0.005, "PBEsol": -0.001, "PBEsol on the mesh": -0.001}, "spin_in_its_sphere_in_HSE06": {"s": -0.005, "p": -0.009, "d": 0.007}, "isotropic_a_MHz": {"HSE06": -86.6, "DD-PBE0": -79.0, "r²SCAN": -71.4, "PBEsol": -43.6, "PBEsol on the mesh": -44.6}, "axial_b_MHz": {"HSE06": 1.29, "DD-PBE0": 1.55, "r²SCAN": 1.73, "PBEsol": 1.86, "PBEsol on the mesh": 1.6}, "principal_values_in_HSE06_MHz": [-88.4, -87.5, -84.1], "axis_of_b_in_HSE06": "0.42 -0.19 0.89", "quadrupole_coupling_eQVzz/h_MHz": {"HSE06": 14.2, "DD-PBE0": 13.0, "r²SCAN": 10.8, "PBEsol": 9.35, "PBEsol on the mesh": 9.62}, "η_in_HSE06": 0.27}, {"nucleus": "⁶⁹Ga", "count": 1, "place_Å": "0.81 3.29 2.66", "from_the_nearest_atom_with_the_most_spin_Å": 1.95, "neighbours": "4 N at 1.93 to 1.95 Å", "spin_on_each_atom": {"HSE06": -0.007, "DD-PBE0": -0.006, "r²SCAN": -0.005, "PBEsol": -0.001, "PBEsol on the mesh": -0.001}, "spin_in_its_sphere_in_HSE06": {"s": -0.005, "p": -0.009, "d": 0.007}, "isotropic_a_MHz": {"HSE06": -85.8, "DD-PBE0": -78.5, "r²SCAN": -71.5, "PBEsol": -44.0, "PBEsol on the mesh": -44.3}, "axial_b_MHz": {"HSE06": 1.32, "DD-PBE0": 1.59, "r²SCAN": 1.79, "PBEsol": 1.93, "PBEsol on the mesh": 1.62}, "principal_values_in_HSE06_MHz": [-87.8, -86.5, -83.2], "axis_of_b_in_HSE06": "0.01 0.40 0.92", "quadrupole_coupling_eQVzz/h_MHz": {"HSE06": 15.2, "DD-PBE0": 14.1, "r²SCAN": 11.8, "PBEsol": 10.3, "PBEsol on the mesh": 10.5}, "η_in_HSE06": 0.12}, {"nucleus": "¹⁴N", "count": 1, "role": "the one with the most spin in HSE06", "place_Å": "0.81 1.39 2.25", "neighbours": "3 Ga at 1.94 to 1.95 Å and 1 Cd at 2.27 Å", "spin_on_each_atom": {"HSE06": 0.566, "DD-PBE0": 0.499, "r²SCAN": 0.376, "PBEsol": 0.265, "PBEsol on the mesh": 0.283}, "spin_in_its_sphere_in_HSE06": {"s": 0.015, "p": 0.382}, "isotropic_a_MHz": {"HSE06": 20.9, "DD-PBE0": 17.3, "r²SCAN": 25.2, "PBEsol": 8.2, "PBEsol on the mesh": 8.75}, "core's_part_of_a_in_HSE06_MHz": -28.0, "axial_b_MHz": {"HSE06": 27.4, "DD-PBE0": 24.3, "r²SCAN": 18.5, "PBEsol": 12.6, "PBEsol on the mesh": 13.0}, "principal_values_in_HSE06_MHz": [75.6, -6.42, -6.39], "axis_of_b_in_HSE06": "-0.03 -0.02 1.00", "quadrupole_coupling_eQVzz/h_MHz": {"HSE06": 3.77, "DD-PBE0": 3.21, "r²SCAN": 2.02, "PBEsol": 1.17, "PBEsol on the mesh": 1.25}, "η_in_HSE06": 0.03}, {"nucleus": "⁶⁹Ga", "count": 1, "place_Å": "0.81 3.26 -2.56", "from_the_nearest_atom_with_the_most_spin_Å": 5.16, "neighbours": "4 N at 1.93 to 1.97 Å", "spin_on_each_atom": {"HSE06": 0.002, "DD-PBE0": 0.003, "r²SCAN": 0.002, "PBEsol": 0.003, "PBEsol on the mesh": 0.003}, "spin_in_its_sphere_in_HSE06": {"s": -0.001, "p": 0.002, "d": 0.002}, "isotropic_a_MHz": {"HSE06": -18.6, "DD-PBE0": -20.2, "r²SCAN": -23.6, "PBEsol": -14.2, "PBEsol on the mesh": -15.0}, "axial_b_MHz": {"HSE06": 2.52, "DD-PBE0": 2.8, "r²SCAN": 2.76, "PBEsol": 2.78, "PBEsol on the mesh": 2.32}, "principal_values_in_HSE06_MHz": [-21.2, -21.1, -13.6], "axis_of_b_in_HSE06": "-0.06 0.19 0.98", "quadrupole_coupling_eQVzz/h_MHz": {"HSE06": 4.19, "DD-PBE0": 4.14, "r²SCAN": 4.14, "PBEsol": 4.37, "PBEsol on the mesh": 4.31}, "η_in_HSE06": 0.32}, {"nucleus": "¹⁴N", "count": 1, "place_Å": "0.81 3.44 -0.64", "from_the_nearest_atom_with_the_most_spin_Å": 3.54, "neighbours": "3 Ga at 1.90 to 1.93 Å and 1 Cd at 2.13 Å", "spin_on_each_atom": {"HSE06": 0.071, "DD-PBE0": 0.074, "r²SCAN": 0.07, "PBEsol": 0.06, "PBEsol on the mesh": 0.073}, "spin_in_its_sphere_in_HSE06": {"s": 0.002, "p": 0.051}, "isotropic_a_MHz": {"HSE06": 2.35, "DD-PBE0": 1.99, "r²SCAN": 3.88, "PBEsol": 1.31, "PBEsol on the mesh": 1.68}, "core's_part_of_a_in_HSE06_MHz": -3.82, "axial_b_MHz": {"HSE06": 3.8, "DD-PBE0": 3.9, "r²SCAN": 3.7, "PBEsol": 3.03, "PBEsol on the mesh": 3.09}, "principal_values_in_HSE06_MHz": [9.95, -1.46, -1.43], "axis_of_b_in_HSE06": "-0.06 -0.65 0.76", "quadrupole_coupling_eQVzz/h_MHz": {"HSE06": 0.61, "DD-PBE0": 0.64, "r²SCAN": 0.66, "PBEsol": 0.6, "PBEsol on the mesh": 0.44}, "η_in_HSE06": 0.72}], "agreement_between_methods": {"about": "Each is against HSE06. The overlap is 1 − Σ|s − s′|/Σ(|s| + |s′|) over all atoms, and is 1 where their spins are the same. The counts and the mean are over the shells above that have a principal value of 5 MHz or more in HSE06, and the mean is of the changes' sizes, in the principal value whose axis lies nearest to that of HSE06's largest.", "DD-PBE0": {"overlap_of_the_atoms'_spins": 0.94, "shells_with_the_same_sign_of_a": "7 of 7", "same_strongest_shell": true, "mean_change_in_the_largest_principal_value_percent": 9}, "r²SCAN": {"overlap_of_the_atoms'_spins": 0.8, "shells_with_the_same_sign_of_a": "7 of 7", "same_strongest_shell": true, "mean_change_in_the_largest_principal_value_percent": 21}, "PBEsol": {"overlap_of_the_atoms'_spins": 0.66, "shells_with_the_same_sign_of_a": "7 of 7", "same_strongest_shell": true, "mean_change_in_the_largest_principal_value_percent": 44}}, "host_crystal": {"space_group": "P6_3mc", "primitive_cell_Å": ["3.1839 0.0000 0.0000", "-1.5920 2.7574 0.0000", "0.0000 0.0000 5.1846"], "supercell_matrix": [[3, -1, 1], [-2, -3, 2], [1, -2, -2]], "nearest_image_Å": 12.6}, "run_times": ["a rough start in PBEsol or PBEsol+U, an HSE06 relaxation, and the couplings in HSE06 and then in the three other methods, and in PBEsol on a mesh, in VASP (156 atoms): 9,768 s on 32 vCPUs (Intel Xeon)."]}